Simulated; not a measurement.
{"formula": "SrTiO3", "space_group": "I4/mcm", "property": "band gap under pressure", "method": {"name": "r²SCAN, from cells of slightly less and more volume with the shape and atoms relaxed, at 0 K", "program": "dft", "known_error": "In our tests of r²SCAN on nine mostly stiff crystals without moments, the gap's dE/d ln V was on average 1.0 eV from the measured one and its dE/dP 7 meV per GPa, though a soft crystal's error per GPa can be many times that."}, "notes": ["The remaining notes are on the crystal's structure and ground state.", "The gap in r²SCAN is typically 20 to 30% too narrow, by our tests."], "caution": "Some of these results are doubtful; see the notes after them.", "values": {"gap_slope_with_pressure_meV_per_GPa": 17.6, "gap_slope_with_log_volume_eV": -3.28, "least_direct_gap_slope_with_log_volume_eV": -3.28, "hydrostatic_bulk_modulus_GPa": 186}, "measured": ["The measured bulk modulus is 177 GPa, by resonant ultrasound spectroscopy, on a single crystal, for the crystal whose published structure has space group Pm-3m (Theuss et al., arXiv:2303.03473, 2023).", "Crystals usually soften as they warm, so a modulus that is measured at room temperature tends to lie below the true one at 0 K.", "Measured on SrTiO3 (tausonite, Pm-3m): bulk modulus 176 GPa (powder, isothermal, static compression).", "Measured on SrTiO3 (perovskite, Pm-3m): bulk modulus 174 GPa (isotropic aggregate).", "Measured on SrTiO3 (Pm-3m): bulk modulus 176 GPa (298 K, isothermal)."], "structure": {"cell": {"a": 5.518, "c": 7.827}, "sites": [["Sr", "4b", 0, 0.5, 0.25], ["Ti", "4c", 0, 0, 0], ["O", "4a", 0, 0, 0.25], ["O", "8h", 0.2333, 0.7333, 0]], "relaxed_in": "r²SCAN", "starting_structure": "a calculated one from the Materials Project"}, "ground_state": {"method": "r²SCAN", "program": "dft", "energy_above_hull_meV_per_atom": 0, "band_gap_eV": 2.31, "magnetic_order": "none"}, "notes_on_the_results": {"notes": ["With 2% less and more volume (steps of 0.02 in ln V), and the shape and atoms relaxed, the pressure changes by +3.88 and −3.56 GPa, which is a bulk modulus of 186 GPa. Each 1% of volume changes a by 0.35% and c by 0.30%.", "The r²SCAN gap changes by +65 meV when squeezed and by −66 meV when stretched, so dE/d ln V is −3.28 eV and dE/dP is 17.6 meV per GPa.", "The gap stays direct, so the least direct gap has nearly the same slope.", "Its elastic constants didn't settle whether the structure is mechanically stable, and these results are for it with its symmetry kept."]}, "run_times": {"this_property": ["r²SCAN relaxation in a fixed cell, 5 runs (10 atoms, 7×7×7 k-mesh): from 6 s (1 step) to 17 s (4 steps) on 4 vCPUs (AMD EPYC), summing to 56 s.", "r²SCAN single point with band energies, 3 runs (10 atoms, 75 k-points): from 5 s (bands at 42 k-points) to 6 s (bands at 29 k-points) on 4 vCPUs (AMD EPYC), summing to 16 s.", "Together these used 4.8 vCPU-minutes."]}}